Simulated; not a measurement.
{"formula": "K2Zn(NH2)4", "space_group": "P2_1/c", "property": "Bader charges", "method": {"name": "r²SCAN, with Bader's analysis of the density", "program": "our DFT code", "known_error": "In our tests on over 100 crystals, our DFT code's and VASP's mean charges of an element differed by 0.01 e in the median, and by about 0.3 e at most, in perchlorates, where our DFT code's match a calculation with all the electrons."}, "notes": ["A Bader charge is not an oxidation state: in a salt it's usually smaller, and in an alloy it also counts how the atoms share the space.", "Our own script averages the atoms' charges, and gives any maximum of the density on a bond between two like atoms of a non-metal or metalloid to those atoms.", "The remaining notes are on the crystal's structure and ground state.", "The gap in r²SCAN is typically 20 to 30% too narrow, by our tests."], "structure": {"cell": {"a": 7.395, "b": 6.81, "c": 13.212, "beta": 103.36}, "sites": [["K", "4e", 0.0917, 0.1391, 0.396], ["K", "4e", 0.4039, 0.6491, 0.0984], ["Zn", "4e", 0.1991, 0.2123, 0.1528], ["N", "4e", 0.0635, 0.7232, 0.4391], ["N", "4e", 0.2167, 0.0354, 0.7375], ["N", "4e", 0.2813, 0.5163, 0.7514], ["N", "4e", 0.3826, 0.2395, 0.0573], ["H", "4e", 0.0947, 0.5953, 0.4796], ["H", "4e", 0.1526, 0.7217, 0.3906], ["H", "4e", 0.2057, 0.643, 0.7422], ["H", "4e", 0.115, 0.018, 0.7774], ["H", "4e", 0.407, 0.5634, 0.742], ["H", "4e", 0.3817, 0.1051, 0.0226], ["H", "4e", 0.3344, 0.0158, 0.7944], ["H", "4e", 0.4884, 0.7451, 0.3938]], "relaxed_in": "r²SCAN", "starting_structure": "a calculated one from the Materials Project"}, "values": {"mean_charges_e": {"K": 0.84, "Zn": 1.11, "N": -1.31, "H": 0.3}, "mean_basin_volumes_Å3": {"K": 20.2, "Zn": 12.4, "N": 17.9, "H": 4.7}}, "ground_state": {"method": "r²SCAN", "program": "our DFT code", "energy_above_hull_meV_per_atom": 0, "magnetic_order": "none"}, "run_times": {"this_property": ["Our DFT code, r²SCAN single point with Bader charges (60 atoms, 60 k-points): 22 s on 16 vCPUs (AMD EPYC)."]}}